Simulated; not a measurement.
{"formula": "Rb3AgCu2F9", "space_group": "P-3m1", "property": "band gap", "method": {"name": "HSE06, without phonons or spin–orbit coupling", "program": "dft", "known_error": "In our tests on 44 magnetic insulators of 3d metals, HSE06 missed the measured gap, mostly an edge of absorption, by 0.7 eV on average, and was usually too wide."}, "notes": ["Whether the gap is direct is judged in the zone of the magnetic cell, which is twice as large as the crystal's primitive cell and folds its bands.", "HSE06 can hold up moments and open a false gap in a compound of more than divalent copper that is really a metal.", "The remaining notes are on the crystal's structure and ground state.", "r²SCAN can choose the wrong magnetic order, or give one to a crystal that really has none."], "caution": "The crystal's structure or ground state is in some doubt; see the notes after the results.", "structure": {"cell": {"a": 5.883, "c": 7.288}, "sites": [["Rb", "1a", 0, 0, 0], ["Rb", "2d", "1/3", "2/3", 0.3408], ["Ag", "1b", 0, 0, 0.5], ["Cu", "2d", "1/3", "2/3", 0.8475], ["F", "3e", 0.5, 0, 0], ["F", "6i", 0.1786, 0.8214, 0.6907]], "relaxed_in": "r²SCAN", "starting_structure": "a calculated one from the Alexandria database"}, "values": {"band_gap_eV": 0.39, "gap_type": "indirect", "least_direct_gap_eV": 0.56}, "ground_state": {"method": "r²SCAN", "program": "dft", "energy_above_hull_meV_per_atom": 18, "band_gap_eV": 0.06, "magnetic_order": "antiferromagnetic", "kind_of_order_is_decided_in_this_method": false}, "notes_on_the_results": {"notes": ["The remaining notes are on the crystal's structure and ground state.", "The magnetic order is undecided, since a last start reached a state below the one that is given, and no other orders were tried there.", "The magnetic order is in doubt, since the runs that ranked the orders may have filled the orbitals differently.", "Relaxed from bonds that are long and short in turn from ion to ion, which the starting structure's symmetry forbids, the crystal reaches a state with opposed spins that lies 33 meV per Cu below the state that is given, with a gap of about 0.3 eV. That shifts atoms by up to 0.23 Å, and the gain includes any tilts or other moves that come with it. So it would distort, and the values are the undistorted crystal's.", "In its magnetic order, a distortion strains the crystal by up to 1.1% and shifts atoms by up to 0.09 Å, which is averaged out in the structure that is given."]}, "run_times": {"this_property": ["HSE06 single point with band energies, 3 runs (30 atoms, 18 k-points, spin-polarised): from 54 s (bands at 5 k-points) to 3.2 min (bands at 10 k-points) on 16 vCPUs (Intel Xeon), summing to 5.5 min.", "PBEsol+U single point, 2 runs (30 atoms, 8 k-points, spin-polarised): 9 to 15 s each on 4 vCPUs (Intel Xeon).", "PBEsol+U search for the lowest filling of the orbitals (30 atoms, 8 k-points, spin-polarised, light settings): 1.7 min on 4 vCPUs (Intel Xeon).", "Together these used 97 vCPU-minutes."]}}